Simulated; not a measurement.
{"formula": "Ni3PdO", "space_group": "Pm-3m", "property": "band gap", "method": {"name": "HSE06, without phonons or spin–orbit coupling", "program": "dft", "known_error": "In our tests HSE06 left no gap in two magnets that are measured to have one of about 1 eV or more."}, "notes": ["The calculation keeps the crystal's symmetry, so it could miss a gap that needs orbitals or charges to order, or atoms to pair.", "Spin–orbit coupling, which is left out, can open a gap in a partly filled 4d or 5d shell.", "The remaining notes are on the crystal's structure and ground state.", "r²SCAN can give a metal moments that are too large, or that the real one lacks, and can choose the wrong order."], "caution": "The crystal's structure or ground state is in some doubt; see the notes after the results.", "values": {"band_gap_eV": 0.0, "sizes_of_the_largest_moments_within_atomic_spheres_μB": {"Ni": 0.8, "Pd": 0.25, "O": 0.12}}, "structure": {"cell": {"a": 3.813}, "sites": [["Ni", "3c", 0, 0.5, 0.5], ["Pd", "1a", 0, 0, 0], ["O", "1b", 0.5, 0.5, 0.5]], "relaxed_in": "r²SCAN", "starting_structure": "a calculated one from the Alexandria database"}, "ground_state": {"method": "r²SCAN", "program": "dft", "energy_above_hull_meV_per_atom": 259, "band_gap_eV": 0.0, "magnetic_order": "ferromagnetic", "kind_of_order_is_decided_in_this_method": false}, "notes_on_the_results": {"notes": ["Neither spin has a gap at the Fermi level in HSE06.", "The remaining notes are on the crystal's structure and ground state.", "The magnetic order is undecided, since the lowest states are too close to rank with confidence."]}, "run_times": {"this_property": ["HSE06 single point with band energies, 2 runs (5 atoms, 256 k-points, bands at 3 k-points, spin-polarised): 18 to 26 s each on 16 vCPUs (AMD EPYC).", "PBEsol+U single point, 2 runs (5 atoms, 54 k-points, spin-polarised): 5 s each on 4 vCPUs (AMD EPYC).", "PBEsol+U search for the lowest filling of the orbitals (5 atoms, 54 k-points, spin-polarised, light settings): 10 s on 4 vCPUs (AMD EPYC).", "Together these used 13 vCPU-minutes."]}}